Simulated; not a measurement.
{"formula": "ZnCo4O8", "space_group": "C2/m", "property": "band gap", "method": {"name": "HSE06, without phonons or spin–orbit coupling", "program": "dft", "known_error": "In our tests on 44 magnetic insulators of 3d metals, HSE06 missed the measured gap, mostly an edge of absorption, by 0.7 eV on average, and was usually too wide."}, "notes": ["Coordinates of k are in the reciprocal axes of the conventional cell.", "The remaining notes are on the crystal's structure and ground state.", "r²SCAN+U can choose the wrong magnetic order, or give one to a crystal that really has none.", "With a U, an order of the d orbitals can distort a crystal far more than it really does."], "caution": "The crystal's structure or ground state is in some doubt; see the notes after the results.", "structure": {"cell": {"a": 9.703, "b": 5.598, "c": 5.787, "beta": 122.82}, "sites": [["Zn", "2a", 0, 0, 0], ["Co", "2c", 0, 0, 0.5], ["Co", "2d", 0, 0.5, 0.5], ["Co", "4f", 0.25, 0.25, 0.5], ["O", "4i", 0.2317, 0, 0.6914], ["O", "4i", 0.2634, 0, 0.2953], ["O", "8j", 0.0216, 0.2446, 0.2958]], "relaxed_in": "r²SCAN+U (U = 2.3 eV on Co)", "starting_structure": "a calculated one from the Alexandria database"}, "values": {"band_gap_eV": 2.35, "gap_type": "indirect", "valence_top_at": "zone-boundary point k = (1, 0, 0)", "conduction_bottom_at": "Γ", "least_direct_gap_eV": 2.4, "least_direct_gap_at": "zone-boundary point k = (1, 0, 0)", "sizes_of_the_largest_moments_within_atomic_spheres_μB": {"Co": 1}}, "ground_state": {"method": "r²SCAN+U", "program": "dft", "energy_above_hull_meV_per_atom": 152, "band_gap_eV": 1.38, "magnetic_order": "antiferromagnetic"}, "notes_on_the_results": {"notes": ["The remaining notes are on the crystal's structure and ground state.", "The crystal's relaxation began in space group R-3m with 13 atoms in the primitive cell, and didn't keep that symmetry.", "Learned potentials relaxed some other structures of this formula and put them higher, and DFT didn't calculate them, so one may still be lower."]}, "run_times": {"this_property": ["HSE06 single point with band energies (13 atoms, 60 k-points, bands at 6 k-points, spin-polarised): 64 s on 16 vCPUs (AMD EPYC)."]}}